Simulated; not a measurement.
{"formula": "Sn(SeO3)2", "space_group": "P2_1/c", "property": "refractive index and optical absorption", "method": {"name": "r²SCAN by independent particles, moved to HSE06's gap, without excitons, local fields, phonons or spin–orbit coupling", "program": "dft", "known_error": "In our tests on 54 crystals with direct gaps over 1.2 eV, it missed the refractive index measured below the gap by 3% on average, while Abbe numbers were about a quarter too high, and absorption near the edge was often only half the measured."}, "notes": ["Local fields, which are strong in a molecule or a molecular ion, would lower the index most along its bonds, and can halve the birefringence.", "Coordinates of k are in the reciprocal axes of the conventional cell.", "The remaining notes are on the crystal's structure and ground state.", "The gap in r²SCAN is typically 20 to 30% too narrow, by our tests."], "structure": {"cell": {"a": 4.809, "b": 8.595, "c": 7.032, "beta": 111.4}, "sites": [["Sn", "2a", 0, 0, 0], ["Se", "4e", 0.3615, 0.1506, 0.6878], ["O", "4e", 0.0825, 0.0642, 0.7429], ["O", "4e", 0.2779, 0.1571, 0.198], ["O", "4e", 0.3496, 0.6536, 0.5798]], "relaxed_in": "r²SCAN", "starting_structure": "a calculated one from the Materials Project"}, "values": {"refractive_index_at_long_wavelengths": 1.84, "electronic_permittivity": 3.38, "refractive_index_at_589_nm": 1.87, "refractive_index_at_589_nm_by_polarisation": {"at 8° from c": 1.77, "along b": 1.91, "nearly perpendicular to the bc plane": 1.92}, "birefringence_at_long_wavelengths": 0.14, "birefringence_at_589_nm": 0.149, "abbe_number": 36, "onset_of_direct_absorption_at_1_per_μm_eV": 5.31, "onset_above_band_gap_eV": 0.36, "onset_of_direct_absorption_at_10_per_μm_eV": 5.62, "direct_absorption_at_589_nm_per_μm": 0, "efficiency_of_an_ideal_solar_cell_0.5_μm_thick_by_direct_absorption_percent": 0.0}, "ground_state": {"method": "r²SCAN", "program": "dft", "energy_above_hull_meV_per_atom": 0, "magnetic_order": "none"}, "notes_on_the_results": {"notes": ["Every transition is moved up by 0.97 eV, which makes the least direct gap 5.25 eV, as in HSE06. The band gap in HSE06 is 4.95 eV, and without phonons nothing is absorbed between the two.", "The transition across r²SCAN's least direct gap, at a point near k = (0.2, 0.03, −0.35), is weak: its Kane energy 2|p|²/m is 0.02 eV, as a mean over polarisations. The first transition at that point whose mean Kane energy is 1 eV or more lies 1.13 eV higher.", "Some polarisation reaches 1 per μm at 5.29 eV, and at 5.50 eV all of them do, a spread of 0.21 eV.", "Up to 12 eV, the mean ε₂, smoothed, has peaks of 4.1 at 7.5 eV, 3.4 at 8.4 eV, 3.0 at 9.8 eV and 3.1 at 11.3 eV.", "The onsets share the error of HSE06's gap. In our tests on crystals other than halides to which it gave 4 to 6 eV, HSE06 missed 14 measured band gaps by 0.4 eV on average, nearly always too narrow, and 28 edges of absorption by as much, either way."]}, "run_times": {"this_property": ["HSE06 single point with band energies (18 atoms, 24 k-points, bands at 2 k-points): 75 s on 16 vCPUs (Intel Xeon).", "r²SCAN single point with independent-particle optics, 2 runs (18 atoms, 60 k-points): 24 s (1 k-point for the optics, 33 empty bands) and 6.1 min (57 empty bands) on 4 vCPUs (Intel Xeon).", "Together these used 46 vCPU-minutes."]}}